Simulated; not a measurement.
{"formula": "ErAgSn", "space_group": "P-62m", "property": "plasma frequency and Fermi velocity", "method": {"name": "r²SCAN", "program": "Our DFT code and BoltzTraP2 26.3.1", "known_error": "In our tests on 28 metals, its plasma frequencies missed the measured ones by 13% in the median and were mostly too high, most of all in the magnets Fe and FeSn, at 1.7 and 2.6 times the measured."}, "notes": ["BoltzTraP2 interpolated the bands from 96 irreducible k-points. The sums over the Fermi surface are at 300 K, without spin–orbit coupling. The plasma frequency is Drude's, unscreened. All electrons are taken to have one mean free path λ, which isn't calculated. Correlations that make electrons heavier are left out.", "The remaining notes are on the crystal's structure and ground state.", "A real form can lie above another if it is made at high pressure or temperature. DFT can also misrank two forms, as r²SCAN puts rutile above anatase, and hcp Co above bcc.", "Er is calculated as trivalent, with its 4f electrons held in the core, so their moment and levels are left out. Its PAW file is pslibrary's, regenerated with an added f projector that was set by agreement with VASP.", "The ground state's values with spin–orbit coupling are our DFT code's without it, plus the changes that VASP finds in r²SCAN, since our DFT code can't add it with our PAW files that hold 4f electrons in the core."], "structure": {"cell": {"a": 7.331, "c": 4.442}, "sites": [["Er", "3f", 0.4287, 0, 0], ["Ag", "3g", 0.753, 0, 0.5], ["Sn", "1a", 0, 0, 0], ["Sn", "2d", "1/3", "2/3", 0.5]], "relaxed_in": "r²SCAN", "starting_structure": "a calculated one from the Materials Project"}, "values": {"plasma_frequency_eV": 1.68, "rms_fermi_velocity_1e5_m_per_s": 4.38, "resistivity_times_mean_free_path_1e-16_ohm_m2": 78.0, "lowest_plasma_frequency_eV": 1.38, "highest_plasma_frequency_eV": 2.17, "resistivity_times_mean_free_path_along_best_axis_1e-16_ohm_m2": 50.6, "resistivity_times_mean_free_path_along_worst_axis_1e-16_ohm_m2": 107}, "ground_state": {"method": "r²SCAN", "program": "our DFT code", "energy_above_hull_meV_per_atom": 21, "magnetic_order_without_4f_moments": "none"}, "notes_on_the_results": {"notes": ["The plasma frequency is 1.38 eV in the ab plane and 2.17 along c, with a root mean square of 1.68. On their own k-mesh, these sums have 0.13 states per eV and atom at the Fermi level.", "The resistivity times λ is 107 × 10⁻¹⁶ Ω m² in the ab plane and 50.6 along c, with a harmonic mean of 78.0.", "The remaining notes are on the crystal's structure and ground state.", "The crystal lies 21 meV per atom above another structure of this formula, one from the Materials Project in space group P6_3mc."]}, "run_times": {"this_property": ["Our DFT code, r²SCAN single point with band energies, 2 runs (9 atoms, 243 k-points): 25 s (bands at 48 k-points) and 31 s (bands at 96 k-points) on 4 vCPUs (AMD EPYC).", "Our DFT code, r²SCAN single point with band energies (9 atoms, 243 k-points, bands at 320 k-points): 22 s on 16 vCPUs (AMD EPYC).", "BoltzTraP2, band interpolation and Boltzmann transport, 2 runs (9 atoms, 5 bands): 2 s (96 irreducible k-points) and 3 s (48 irreducible k-points) on 4 vCPUs (Intel Xeon).", "Together these used 9.9 vCPU-minutes."]}}